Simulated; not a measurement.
{"formula": "Sr4TiN4", "space_group": "P-1", "property": "Bader charges", "method": {"name": "r²SCAN, with Bader's analysis of the density", "program": "our DFT code", "known_error": "In our tests on over 100 crystals, our DFT code's and VASP's mean charges of an element differed by 0.01 e in the median, and by about 0.3 e at most, in perchlorates, where our DFT code's match a calculation with all the electrons."}, "notes": ["A Bader charge is not an oxidation state: in a salt it's usually smaller, and in an alloy it also counts how the atoms share the space.", "Our own script averages the atoms' charges, and gives any maximum of the density on a bond between two like atoms of a non-metal or metalloid to those atoms.", "The remaining notes are on the crystal's structure and ground state.", "The gap in r²SCAN is typically 20 to 30% too narrow, by our tests."], "structure": {"cell": {"a": 6.306, "b": 6.431, "c": 9.255, "alpha": 72.45, "beta": 80.3, "gamma": 67.82}, "sites": [["Sr", "2i", 0.2185, 0.4331, 0.3379], ["Sr", "2i", 0.2258, 0.9601, 0.1173], ["Sr", "2i", 0.2686, 0.7787, 0.5297], ["Sr", "2i", 0.2758, 0.5091, 0.9321], ["Ti", "2i", 0.2747, 0.1539, 0.7448], ["N", "2i", 0.0372, 0.2905, 0.8876], ["N", "2i", 0.0956, 0.1785, 0.583], ["N", "2i", 0.4645, 0.3494, 0.6913], ["N", "2i", 0.4684, 0.8365, 0.8507]], "relaxed_in": "r²SCAN", "starting_structure": "a calculated one from the Materials Project"}, "values": {"mean_charges_e": {"Sr": 1.41, "Ti": 1.9, "N": -1.88}, "mean_basin_volumes_Å3": {"Sr": 18.9, "Ti": 9.2, "N": 20.2}}, "ground_state": {"method": "r²SCAN", "program": "our DFT code", "energy_above_hull_meV_per_atom": 0, "magnetic_order": "none"}, "run_times": {"this_property": ["Our DFT code, r²SCAN single point with Bader charges (18 atoms, 140 k-points): 14 s on 16 vCPUs (AMD EPYC)."]}}